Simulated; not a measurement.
{"formula": "TaNbMo", "space_group": "Fmm2", "property": "orbital make-up of the electronic states", "method": {"name": "r²SCAN, with Löwdin's projections of the states", "program": "our DFT code", "known_error": "In our tests on 61 crystals, our DFT code and VASP agreed within 0.05 eV on a centre and 1 point on a share nine times in ten, but another choice of orbitals often changes a share by 10 to 60% of itself, and typically moves a centre by 0.1 eV, or by 0.3 for an early metal's d and 0.7 for a metal's p."}, "notes": ["Our DFT code projects the states on free atoms' orbitals, made orthogonal by Löwdin's method, and our own script averages over energy, so counts and shares are approximate.", "A shell's centre is the mean energy of the middle 80% of its filled states, over all its element's atoms, and its marks are the means around their 10% and 90% points. Its count includes its share of the bonds, so a formally empty shell has one too.", "Energies are from the Fermi level, and states are counted down to −17 eV. A shell may have gaps between its marks, so its centre is a mean and needn't be a level. Weight in a distant band can pull a mark far out, and the centre too.", "Densities of states are of both spins, and are converged to about 5%, except beside narrow peaks and in dips. Those at the Fermi level are averaged over about 0.1 eV, so beside a steep edge they take in its tail.", "The rest of the states lies in shells that aren't named, such as most elements' outer s, or in no orbital, as between the atoms. Most metals' empty p shells aren't projected on, so their neighbours' counts and shares take in part of that weight.", "These states are calculated without spin–orbit coupling, which would split Ta 5d."], "caution": "The crystal's structure or ground state is in some doubt; see the notes after the results.", "values": {"filled_shells": {"Ta 5d": {"electrons_per_atom": 4.0, "centre_eV": -1.89, "lower_mark_eV": -3.8, "upper_mark_eV": -0.4}, "Nb 4d": {"electrons_per_atom": 4.2, "centre_eV": -1.83, "lower_mark_eV": -3.7, "upper_mark_eV": -0.4}, "Mo 4d": {"electrons_per_atom": 5.2, "centre_eV": -2.15, "lower_mark_eV": -3.8, "upper_mark_eV": -0.6}}, "states_at_the_fermi_level_per_eV_per_atom": 0.86, "mean_states_per_eV_per_atom_in_ranges_from_the_fermi_level": {"−1.5 to 0 eV": 1.29, "−0.3 to 0 eV": 1.04, "0 to 0.3 eV": 0.71, "0 to 1.5 eV": 0.53}, "shares_at_the_fermi_level_percent": {"Ta 5d": 32, "Nb 4d": 31, "Mo 4d": 21, "the rest": 16}, "states_at_the_fermi_level_per_eV_per_atom_of_its_element": {"Ta 5d": 0.83, "Nb 4d": 0.79, "Mo 4d": 0.53}}, "structure": {"cell": {"a": 3.225, "b": 4.731, "c": 13.488}, "sites": [["Ta", "4a", 0, 0, 0], ["Nb", "4a", 0, 0, 0.3239], ["Mo", "4a", 0, 0, 0.6616]], "relaxed_in": "r²SCAN", "starting_structure": "a calculated one from the Materials Project"}, "ground_state": {"method": "r²SCAN", "program": "our DFT code", "energy_above_hull_meV_per_atom": 67, "magnetic_order": "none"}, "notes_on_the_results": {"notes": ["Within 1.5 eV of the Fermi level the density of states, per eV and atom and averaged over about 0.1 eV, is highest (1.49) at −0.60 eV. It stays above half of that from −2.38 to +0.13 eV, which reaches beyond those 1.5 eV. Within 1.5 eV of the Fermi level it is lowest (0.44) at +0.70 eV.", "The remaining notes are on the crystal's structure and ground state.", "Another structure of this formula, one from Alexandria in space group I4mm, lies 61 meV per atom below the crystal."]}, "run_times": {"this_property": ["Our DFT code, r²SCAN single point with density of states (3 atoms, 14×14×14 k-mesh, 25×25×25 k-mesh for the density of states): 30 s on 16 vCPUs (AMD EPYC)."]}}